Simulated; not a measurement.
{"formula": "GaBr3", "space_group": "P2_1/c", "property": "relaxed structure and ground state", "method": {"name": "r²SCAN+rVV10", "program": "dft", "in_general": "The crystal is relaxed with density functional theory in a plane-wave PAW code, using r²SCAN+rVV10, with spin. That is r²SCAN, a meta-GGA functional, with the nonlocal rVV10 term for dispersion forces. DFT starts from a learned potential's guess (PET-MAD or PET-OMat) where that lies near the starting structure, and from the starting structure too where the guess goes far. A few collinear magnetic orders are tried wherever a moment survives, and the relaxation keeps the starting symmetry unless such an order lowers it. All this is at 0 K, for perfectly ordered crystals, without zero-point energy, spin–orbit coupling or a Hubbard U."}, "values": {"volume_Å3_per_atom": 31.57, "density_g_per_cm3": 4.07, "formation_energy_eV_per_atom": -0.912, "cohesive_energy_eV_per_atom": 2.78, "band_gap_eV": 3.68, "least_direct_gap_eV": 3.69, "magnetic_order": "none"}, "structure": {"cell": {"a": 8.793, "b": 5.536, "c": 10.9, "beta": 107.8}, "sites": [["Ga", "4e", 0.2019, 0.0016, 0.0498], ["Br", "4e", 0.0008, 0.7271, 0.3831], ["Br", "4e", 0.3307, 0.2447, 0.4516], ["Br", "4e", 0.3318, 0.7506, 0.712]], "relaxed_in": "r²SCAN+rVV10", "starting_structure": "a measured one from the Crystallography Open Database", "before_relaxation": {"space_group": "P2_1/c", "cell": {"a": 8.874, "b": 5.637, "c": 11.006, "beta": 107.81}, "sites": [["Ga", "4e", 0.2005, 0.0022, 0.0496], ["Br", "4e", 0.0014, 0.7233, 0.385], ["Br", "4e", 0.3276, 0.2485, 0.4531], ["Br", "4e", 0.3297, 0.7439, 0.7096]]}}, "measured": ["Measured at an unlisted temperature: a = 8.874 Å, b = 5.637 Å, c = 11.006 Å and β = 107.81° (Zeitschrift für Kristallographie 219, 88, 2004; COD 8103998). The relaxed volume is 3.6% smaller. In the measured cell, the relaxed fractional coordinates put every atom within 0.05 Å of its measured place."], "notes_on_the_results": {"notes": ["Relaxed GaBr₃: space group P2_1/c, 16 atoms in the primitive cell, 31.57 Å³ per atom, 4.07 g/cm³", "Neighbours: Ga has 4 Br (2 at 2.27 and 2 at 2.46 Å) [GaBr₄ tetrahedron, angles 93 to 123°]. Br1 has 2 Ga at 2.46 Å (87° apart). Br2 has 1 Ga at 2.27 Å. Br3 has 1 Ga at 2.27 Å. The shortest Ga–Ga distance is 3.38 Å.", "The strongest bonds, judged by their lengths, form separate Ga₂Br₆ groups, and the shortest contact between those is Br–Br at 3.79 Å.", "Formation energy: −0.912 eV per atom, from α-Ga (space group Cmce) and solid Br₂ (space group Cmce).", "Magnetism: no moments survive from a start with parallel spins.", "Band gap (r²SCAN+rVV10): 3.68 eV, indirect, from a point near k = (0.3, 0.36, 0.35) to Γ. The least direct gap is 3.69 eV, at Γ. Here k is in the reciprocal axes of the conventional cell."]}, "run_times": {"this_calculation": ["r²SCAN+rVV10 single point (16 atoms, 24 k-points, spin-polarised): 8 s on 16 vCPUs (Intel Xeon).", "r²SCAN+rVV10 relaxation, 2 runs (16 atoms): 7 s (80 k-points, 2 steps) and 9 s (24 k-points, 7 steps) on 16 vCPUs (AMD EPYC).", "r²SCAN+rVV10 single point with band energies, 3 runs (16 atoms, 24 k-points): from 5 s (bands at 15 k-points) to 10 s (bands at 73 k-points) on 16 vCPUs (AMD EPYC), summing to 22 s.", "Together these used 12 vCPU-minutes."]}}